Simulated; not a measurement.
{"formula": "Ag3CoCl2F6", "space_group": "P-1", "property": "electric field gradients and quadrupole couplings", "method": {"name": "r²SCAN+U (U = 2.3 eV on Co)", "program": "dft", "known_error": "In our tests on 74 crystals, none a known magnet or with a U, 83 quadrupole couplings lay typically 10% from the measured ones, but small ones can be far off, and in four salts with nearly degenerate d orbitals Fe's Mössbauer splittings were mostly 1.6 to 3 times too large."}, "notes": ["The gradients are for atoms at rest. Vzz is the tensor's principal value of largest size. A coupling is the size of eQVzz/h, for the isotope's tabulated quadrupole moment Q (Stone, IAEA, INDC(NDS)-0833, 2021). A site's number counts its element's sites in the structure's order.", "The gradients are those of the magnetic state, whose order, uneven filling of the orbitals or slight distortion can give a site a gradient or an asymmetry that the structure's symmetry forbids. Where it makes a site's atoms differ, the largest is given. An NQR line leaves out the hyperfine field of that order, which would split it.", "The remaining notes are on the crystal's structure and ground state.", "r²SCAN+U can choose the wrong magnetic order, or give one to a crystal that really has none."], "caution": "Some of these results are doubtful; see the notes after them.", "structure": {"cell": {"a": 4.909, "b": 6.321, "c": 6.786, "alpha": 64.66, "beta": 85.49, "gamma": 86.15}, "sites": [["Ag", "1a", 0, 0, 0], ["Ag", "1c", 0, 0.5, 0], ["Ag", "1f", 0.5, 0, 0.5], ["Co", "1g", 0, 0.5, 0.5], ["Cl", "2i", 0.3496, 0.1845, 0.1262], ["F", "2i", 0.1851, 0.6273, 0.6772], ["F", "2i", 0.2198, 0.1987, 0.6141], ["F", "2i", 0.2322, 0.6373, 0.2638]], "relaxed_in": "r²SCAN+U (U = 2.3 eV on Co)", "starting_structure": "a calculated one from the Alexandria database"}, "values": {"sites": {"Ag1": {"Vzz_1e21_V_per_m2": 6.38, "asymmetry": 0.87}, "Ag2": {"Vzz_1e21_V_per_m2": -6.67, "asymmetry": 0.37}, "Ag3": {"Vzz_1e21_V_per_m2": -9.61, "asymmetry": 0.13}, "Co": {"Vzz_1e21_V_per_m2": 12.1, "asymmetry": 0.04, "isotope": "59Co", "quadrupole_coupling_size_MHz": 123, "highest_NQR_line_MHz": 26.4}, "Cl": {"Vzz_1e21_V_per_m2": 17.0, "asymmetry": 0.34, "Vzz_axis": "at 26° to its shortest bond (to Ag)", "isotope": "35Cl", "quadrupole_coupling_size_MHz": 33.5, "highest_NQR_line_MHz": 17.1}, "F1": {"Vzz_1e21_V_per_m2": -11.0, "asymmetry": 0.74}, "F2": {"Vzz_1e21_V_per_m2": 13.5, "asymmetry": 0.58}, "F3": {"Vzz_1e21_V_per_m2": 6.54, "asymmetry": 0.33}}}, "ground_state": {"method": "r²SCAN+U", "program": "dft", "energy_above_hull_meV_per_atom": 36, "magnetic_order": "antiferromagnetic"}, "notes_on_the_results": {"notes": ["By Löwdin's projections, Cl's p orbital along the axis of Vzz holds 1.65 electrons, and the two across it 1.88 each on average. These counts move charge from anions to cations, so they compare only between sites with like neighbours, and to about 0.03 electron. In our tests such counts followed large changes of a gradient, but not always those of about 10%.", "Where the asymmetry is near 1, Vzz's sign and axis say little.", "The remaining notes are on the crystal's structure and ground state.", "The crystal's relaxation began in space group C2/m with 12 atoms in the primitive cell, and didn't keep that symmetry.", "The electrons with a U may settle in several states, and this is the lowest that a search found in this cell.", "The crystal has moments on Ag, which has no U, and in our tests on such compounds so narrow a gap in r²SCAN+U was typically a seventh of HSE06's."]}, "run_times": {"this_property": ["r²SCAN+U single point with electric field gradients (24 atoms, 120 k-points, spin-polarised): 71 s on 16 vCPUs (Intel Xeon).", "r²SCAN+U single point (24 atoms, 120 k-points, spin-polarised): 2.1 min on 16 vCPUs (Intel Xeon).", "Together these used 53 vCPU-minutes."]}}